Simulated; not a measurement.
{"material": "amorphous Ge₁₆Te₄₂Se₂₉S₁₃", "nominal_atomic_percent": {"Ge": 16.0, "S": 13.0, "Se": 29.0, "Te": 42.0}, "how_its_cells_were_made": "A learned potential (a NEP) cooled 6 melts of about 100 atoms (starting temperature 1200 K) at 0.7 K/ps, under 0.3 GPa, and another, PET-MAD, annealed them. VASP, in r²SCAN+rVV10 without spin, then relaxed each glass's atoms and volume at 0 K. The melts were cooled under a load, which was chosen to bring six trial glasses near their measured densities. So fast a quench leaves more disorder than a real glass has, and the composition may really crystallise or unmix.", "cell": "Number 6 of 6. One cell's values scatter about the glass's.", "atoms_in_the_cell": {"Ge": 16, "S": 13, "Se": 29, "Te": 42}, "structure": {"method": "A learned potential's quench, last relaxed in r²SCAN+rVV10 by our DFT code.", "cubic_cell_side_angstrom": 14.706, "positions_angstrom": {"Ge": [[14.7, 1.35, 6.17], [9.69, 1.78, 5.64], [0.85, 4.2, 5.67], [10.04, 9.15, 10.77], [12.24, 7.33, 2.33], [10.5, 6.84, 5.5], [13.01, 10.36, 11.55], [8.47, 4.96, 6.51], [14.59, 14.57, 2.83], [4.13, 14.25, 8.46], [2.53, 6.84, 3.77], [0.34, 9.49, 3.78], [11.52, 1.43, 2.45], [2.84, 9.85, 1.19], [8.96, 7.63, 8.45], [12.18, 14.71, 8.22]], "S": [[14.37, 0.46, 8.21], [8.11, 9.38, 9.62], [7.34, 6.07, 8.13], [14.15, 14.24, 5.02], [12.48, 11.58, 13.36], [1.33, 5.46, 7.47], [1.47, 10.12, 14.17], [13.54, 3.25, 5.88], [9.0, 14.59, 4.75], [1.48, 8.18, 5.2], [11.49, 10.61, 9.93], [11.73, 14.25, 10.39], [10.63, 5.21, 7.06]], "Se": [[13.3, 12.99, 1.61], [10.88, 1.92, 7.71], [13.49, 8.05, 12.01], [10.5, 3.08, 3.84], [1.02, 5.04, 3.44], [13.84, 2.03, 2.22], [2.17, 2.21, 5.86], [10.59, 6.95, 10.05], [13.58, 10.81, 5.06], [12.65, 6.78, 4.6], [9.35, 12.48, 7.91], [3.0, 7.46, 1.51], [10.14, 8.33, 1.86], [7.68, 2.78, 6.55], [4.71, 10.13, 4.9], [9.7, 9.45, 13.12], [12.27, 5.38, 0.93], [9.8, 8.83, 6.57], [3.12, 13.81, 6.36], [5.43, 0.71, 3.97], [2.13, 14.13, 2.28], [11.4, 12.87, 6.89], [14.06, 8.73, 1.76], [8.58, 6.01, 4.37], [10.59, 5.9, 14.1], [2.07, 1.67, 13.95], [5.11, 1.69, 8.29], [0.26, 11.46, 10.88], [1.91, 11.08, 2.98]], "Te": [[13.02, 1.14, 11.71], [3.79, 8.55, 8.73], [6.76, 7.03, 0.17], [11.17, 13.57, 2.96], [5.98, 12.47, 8.93], [14.62, 10.98, 7.4], [2.92, 1.76, 1.66], [6.47, 14.35, 11.54], [0.47, 7.97, 10.08], [11.62, 3.46, 10.78], [10.57, 10.22, 3.55], [4.46, 2.95, 10.48], [6.33, 1.54, 13.64], [3.98, 4.84, 13.21], [8.1, 11.59, 2.99], [4.08, 12.54, 13.32], [4.91, 4.43, 2.13], [5.6, 13.43, 2.2], [0.14, 3.35, 13.97], [8.43, 4.76, 0.2], [4.66, 6.68, 11.02], [5.22, 10.76, 0.46], [14.41, 13.03, 12.94], [1.85, 2.08, 10.47], [7.44, 13.69, 6.54], [9.79, 13.65, 13.6], [4.83, 5.98, 4.67], [1.39, 5.13, 12.22], [6.79, 2.62, 2.95], [13.82, 6.22, 8.26], [8.12, 0.33, 0.73], [8.21, 11.57, 12.67], [10.54, 1.95, 0.1], [9.07, 2.78, 11.6], [2.5, 14.1, 10.5], [6.52, 9.34, 3.28], [7.01, 7.82, 12.31], [2.58, 11.37, 7.13], [8.38, 0.76, 9.82], [5.52, 8.34, 6.6], [4.19, 10.73, 11.19], [2.79, 8.7, 12.65]]}}, "density": {"method": "The volume that VASP's r²SCAN+rVV10 gave after the learned potential's quench.", "known_error": "It was about 4% under the measured density in 32 chalcogenide glasses and films.", "g_per_cm3": 4.82}, "thermal_conductivity": {"method": "Calculated by the harmonic theory of Allen and Feldman, in r²SCAN+rVV10 without spin, by our plane-wave PAW DFT code. That relaxed the cell's atoms again at its volume, to 0.003 eV/Å, and found its force constants by perturbation theory, at 300 eV and Γ. They were interpolated to 4×4×4 wavevectors. The long-ranged forces of the Born charges are left out in this cell, where the filled and empty levels at that k-point, which may be a defect's, lie within 0.5 eV, and the levels there are smeared by 0.05 eV. A mode's diffusivity sums its couplings to the others by the heat flux, and we gave that sum's delta function a Gaussian's standard deviation of 0.33 meV, which is four spacings of the lower half of the modes. The modes have Bose–Einstein statistics, and the structure is frozen at every temperature. Anharmonicity, the long free paths of sound waves, any electrons' heat and a film's interfaces are left out.", "known_error": "It usually reads low, and it failed its check on changes. For about 35 chalcogenide glasses and films at room temperature, it gave a median of about 0.75 of the measured value, and 0.6 to 1.15 for eight in ten. Most bulk selenides read about 0.7, as did Ge₂Sb₂Te₅, the best-measured film, while one laboratory's films and two Te-rich glasses mostly read high. It followed the changes among bulk Ge–Ga–Se glasses, but among like tellurides it did worse than assuming none. Other temperatures are unchecked, and many such glasses soften or crystallise below 600 K.", "at_300_k_w_per_m_k": 0.126, "along_x_y_and_z_at_300_k_w_per_m_k": [0.12, 0.133, 0.124], "by_temperature_w_per_m_k": {"100 K": 0.118, "150 K": 0.123, "200 K": 0.124, "250 K": 0.125, "300 K": 0.126, "400 K": 0.126, "500 K": 0.126, "600 K": 0.126}}, "run_times": ["r²SCAN+rVV10 relaxation, perturbation theory and Allen–Feldman sums in our DFT code (100 atoms): 874 s on 16 vCPUs (AMD EPYC)."]}